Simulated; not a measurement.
{"formula": "CeIrAlH2", "space_group": "P6_3/mmc", "property": "Mössbauer parameters", "of": {"nucleus": "193Ir"}, "method": {"name": "r²SCAN", "program": "dft", "known_error": "These runs use the DFT code's usual PAW data, as the ground state did."}, "notes": ["The hyperfine field rests on the calculated magnetic order, leaves out its orbital and dipolar parts, which can be as large, and isn't given as a value. It has hardly been tested at this nucleus, and may be several times off.", "Spin–orbit coupling is left out, which can move the gradients at and beside Ce and Ir. In our tests it moved some heavy elements' by next to nothing, and Bi's in Bi₂Se₃ by over half.", "The gradients are those of the magnetic state, whose order, uneven filling of the orbitals or slight distortion can give a site a gradient or an asymmetry that the structure's symmetry forbids.", "The remaining notes are on the crystal's structure and ground state.", "r²SCAN leaves the 4f electron of trivalent Ce at the Fermi level, which can make an insulator a metal. A partly filled 4f shell has several states in r²SCAN, and a calculation can end in one that is up to 0.1 eV per atom above the lowest.", "r²SCAN can give a metal moments that are too large, or that the real one lacks, and can choose the wrong order."], "caution": "The crystal's structure or ground state is in some doubt; see the notes after the results.", "values": {"sites": {"Ir": {"isomer_shift_mm_per_s": 0.85, "quadrupole_splitting_mm_per_s": -0.9, "Vzz_1e21_V_per_m2": -5.79, "asymmetry": 0.2, "Vzz_axis": "along c (towards a neighbouring H)", "contact_hyperfine_field_T": null}}}, "structure": {"cell": {"a": 4.392, "c": 8.348}, "sites": [["Ce", "2a", 0, 0, 0], ["Ir", "2c", "1/3", "2/3", 0.25], ["Al", "2d", "1/3", "2/3", 0.75], ["H", "4f", "1/3", "2/3", 0.0484]], "relaxed_in": "r²SCAN", "starting_structure": "a calculated one from the Open Quantum Materials Database"}, "ground_state": {"method": "r²SCAN", "program": "dft", "energy_above_hull_meV_per_atom": 76, "magnetic_order": "antiferromagnetic", "kind_of_order_is_decided_in_this_method": false}, "notes_on_the_results": {"notes": ["The parameters are for atoms at rest. Velocities are for the γ ray of 73 keV. The splitting has the sign of eQVzz, for the ground level's tabulated quadrupole moment Q of +751 mb (Stone, IAEA, INDC(NDS)-0833, 2021).", "At Ir the calculation gives a contact hyperfine field of size 0.2 T.", "By Löwdin's projections in the DFT code, Ir's d orbitals hold 8.07 electrons, and dxy + dx²−y² − (dxz + dyz)/2 − dz² is +0.32, with z along the axis of Vzz. These counts move charge from anions to cations, so they compare only between sites with like neighbours, and to about 0.03 electron. A positive imbalance makes Vzz more positive, but uneven p orbitals, which aren't counted, often outweigh it.", "The isomer shift is against Ir metal, from the density at the nucleus by a straight line that is fitted to the measured shifts of 7 sites. So few sites make the known error itself unsure, and five of them are complex ions, which we calculated in salts of our own choice.", "The remaining notes are on the crystal's structure and ground state.", "The magnetic order is undecided, since the states that were compared may fill their orbitals differently."]}, "run_times": {"this_property": ["r²SCAN single point with electric field gradients (20 atoms, 672 k-points, spin-polarised): 2.1 min on 16 vCPUs (Intel Xeon).", "r²SCAN single point with electric field gradients on a coarser k-mesh as a check (20 atoms, 320 k-points, spin-polarised): 4.2 min on 4 vCPUs (Intel Xeon).", "r²SCAN single point (20 atoms, 320 k-points, spin-polarised): 51 s on 16 vCPUs (AMD EPYC).", "Together these used 64 vCPU-minutes."]}}